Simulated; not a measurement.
{"formula": "Pb2(VO)3(SeO3)5", "space_group": "Pnma", "property": "each d shell's own U and V, and the gap and moments with them", "method": {"name": "linear response for U and V, starting from the crystal as relaxed in r²SCAN+U (U = 1 eV on V)", "program": "dft", "settings": {"element": "V"}, "run_in": "PBEsol+U+V", "as_run": ["The DFT code calculated U and V by linear response in PBEsol, in the ground state's magnetic order and with no atom moved, and repeated that until they were self-consistent."], "by_quantity": ["band gap, spin moment of V: PBEsol with its own U and V"], "in_general": "U, the repulsion within a d shell, and V, that with the ligands' p shells, come from their occupations' response to shifted levels, self-consistently in PBEsol, on the ground state's structure and magnetic order. A U belongs to its functional and orbitals, here the 2+ ions'. Gaps missed measured ones by 0.7 eV on average. A 3d oxide's valence top can be falsely O p, as in LiCoO₂. The DFT code calculates the states, their responses and each U and V. Our own scripts take means, gaps and orbitals' shares from its outputs, and the middle of any V that it gives only as a range.", "caveats": ["U and V are calculated, but the orbitals on which they act were chosen here partly for giving gaps nearer to some measured ones, perhaps including this crystal's."]}, "notes": ["The DFT code calculated U and V by linear response in PBEsol, in the ground state's magnetic order and with no atom moved, and repeated that until they were self-consistent."], "caution": "Some of these results are doubtful; see the notes after them.", "values": {"mean_U_by_linear_response_in_eV": 6.28, "mean_V_to_the_ligands_by_linear_response_in_eV": 1.15, "band_gap_by_PBEsol+U+V_in_eV": 3.63, "largest_moment_of_an_atom_by_PBEsol+U+V_in_μB": 0.73, "d_share_of_the_valence-band_top_by_PBEsol+U+V_in_%": 10}, "structure": {"cell": {"a": 17.003, "b": 10.741, "c": 9.064}, "sites": [["Pb", "4c", 0.1908, 0.25, 0.1215], ["Pb", "4c", 0.2824, 0.25, 0.6416], ["V", "4c", 0.4776, 0.25, 0.5206], ["V", "8d", 0.1575, 0.5068, 0.4697], ["Se", "4c", 0.0616, 0.25, 0.601], ["Se", "8d", 0.0462, 0.0195, 0.1831], ["Se", "8d", 0.1862, 0.5205, 0.824], ["O", "4c", 0.04, 0.25, 0.7796], ["O", "4c", 0.4292, 0.25, 0.3681], ["O", "8d", 0.0573, 0.1159, 0.0324], ["O", "8d", 0.085, 0.6012, 0.4588], ["O", "8d", 0.0901, 0.6127, 0.1169], ["O", "8d", 0.1211, 0.0855, 0.2825], ["O", "8d", 0.1298, 0.1299, 0.603], ["O", "8d", 0.215, 0.5656, 0.649], ["O", "8d", 0.2423, 0.6227, 0.919], ["O", "8d", 0.2492, 0.6014, 0.3612]], "relaxed_in": "r²SCAN+U (U = 1 eV on V)", "starting_structure": "a measured one from the Crystallography Open Database"}, "notes_on_the_results": {"notes": ["U: V1 6.35 and V2 6.24 eV. V: V–O 1.42 eV at 1.60 Å and 0.73 eV at 2.25 Å, with 0.98 to 1.41 eV at lengths between.", "Raising the d levels of one V atom drives electrons out of its shell at 0.351 per eV with the potential held, and at 0.108 once the other electrons have responded. U is roughly the difference of those two rates' reciprocals.", "Occupations of the natural d orbitals, out of 1: V1, 3.09 electrons, majority 0.99, 0.38, 0.27 × 2, 0.21 and minority 0.33, 0.20 × 3, 0.05; V2, 3.12 electrons, majority 0.99, 0.38, 0.29, 0.27, 0.21 and minority 0.33, 0.22 × 2, 0.18, 0.05.", "Band gap: U and V give 3.63 eV, with the same U alone it is not settled (that run's SCF converged, but its bands ran short of memory), and plain PBEsol gives 1.07 eV.", "Moments within atomic spheres, with U and V, with the same U alone and with neither, in turn: V1 0.73, not settled and 0.64; V2 0.71, not settled and 0.64 μB (the second run's SCF converged, but its bands ran short of memory).", "Within 0.3 eV of the k-mesh's band edges, the valence band is 69% O p, 10% V d, 6% Se p and 15% other orbitals, and the conduction band 27% Se p, 19% V d, 15% O p and 39% other orbitals. Here d is counted on the 2+ ions' orbitals, and the other orbitals are all the rest, such as s bands and the other cations' empty shells. So large a U sinks the filled d levels too far: the top came out mostly O p even in oxides whose real top is a 3d shell's, such as LiCoO₂, so this can't show whether the real top is d or p."], "on_the_method": {"caveats": ["Band gap: U and V give 3.63 eV, with the same U alone it is not settled (that run's SCF converged, but its bands ran short of memory), and plain PBEsol gives 1.07 eV.", "Moments within atomic spheres, with U and V, with the same U alone and with neither, in turn: V1 0.73, not settled and 0.64; V2 0.71, not settled and 0.64 μB (the second run's SCF converged, but its bands ran short of memory)."]}}, "run_times": {"this_calculation": ["PBEsol+U+V self-consistent Hubbard parameters by DFPT with ground states and bands (112 atoms, 2 k-points, 2-point q-mesh, spin-polarised): 9.4 h on 60 vCPUs (AMD EPYC)."]}}